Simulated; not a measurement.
{"formula": "CsHgBr3", "space_group": "P3_121", "property": "dielectric response", "method": {"name": "r²SCAN perturbation theory for the field, and r²SCAN+rVV10 finite displacements for the vibrations, at 0 K", "program": "dft", "known_error": "In our tests against measurements, in r²SCAN, electronic permittivities of main-group and closed-shell compounds were typically 4% too high (65 crystals), and static ones under 20 were 4% off (85, mostly measured at room temperature)."}, "notes": ["The indices and the reflectance, at normal incidence, hold well below the gap and above the vibrations, and the polarisability is by Clausius and Mossotti's relation. A single permittivity is a mean over directions, and the single index and the reflectance follow from the mean electronic permittivity. The principal indices are listed lowest first, and the birefringence is their spread.", "Tensors have x along a and y in the plane of a and b, and a Born tensor is that of the atom at its site's listed position, with a row for each direction of the field. An element's sites are numbered in the structure's order.", "The listed frequencies are harmonic, at Γ and transverse, with each degenerate set given once. Stability away from Γ wasn't calculated.", "The static permittivity is for a cell that keeps its shape, so it leaves out any part from a piezoelectric strain.", "The values leave out spin–orbit coupling.", "The remaining notes are on the crystal's structure and ground state.", "The gap of a halide in r²SCAN+rVV10 is typically 25 to 35% too narrow, by our tests."], "values": {"static_permittivity": 13.0, "electronic_permittivity": 3.99, "ionic_permittivity": 9.03, "refractive_index": 2.0, "principal_refractive_indices": [1.983, 1.983, 2.029], "birefringence": 0.046, "reflectance_below_the_gap": 0.111, "electronic_polarisability_Å3_per_formula_unit": 21.4, "static_permittivity_tensor": [[13.1, 0, 0], [0, 13.1, 0], [0, 0, 12.9]], "electronic_permittivity_tensor": [[3.93, 0, 0], [0, 3.93, 0], [0, 0, 4.12]], "born_charges_e": [{"site": "Cs", "mean": 1.33, "tensor": [[1.29, 0, 0], [0, 1.3, -0.06], [0, 0.12, 1.39]]}, {"site": "Hg", "mean": 2.58, "tensor": [[2.5, 0, 0], [0, 2.54, -0.1], [0, 0.23, 2.69]]}, {"site": "Br1", "mean": -1.52, "tensor": [[-0.89, 0, 0], [0, -2.15, 0.92], [0, 0.85, -1.52]]}, {"site": "Br2", "mean": -1.19, "tensor": [[-0.95, 0.32, -0.17], [0.07, -1.34, 0.54], [0.06, 0.35, -1.28]]}], "infrared_active_frequencies_cm-1": [23, 27, 28, 30, 32, 37, 40, 42, 48, 56, 61, 62, 67, 70, 72, 72, 76, 125, 136, 178, 209, 214], "permittivity_that_each_adds": [0.15, 0.94, 1.39, 0.01, 0.23, 1.1, 0.0, 0.06, 2.6, 0.16, 0.04, 0.47, 0.24, 0.72, 0.07, 0.05, 0.14, 0.32, 0.11, 0.04, 0.09, 0.1], "other_optical_frequencies_cm-1": [25, 37, 46, 65, 70, 141], "highest_polar_longitudinal_frequency_cm-1": 219}, "structure": {"cell": {"a": 8, "c": 9.722}, "sites": [["Cs", "3a", 0.3018, 0, "1/3"], ["Hg", "3b", 0.3299, 0, "5/6"], ["Br", "3a", 0.7902, 0, "1/3"], ["Br", "6c", 0.2429, 0.7341, 0.0092]], "relaxed_in": "r²SCAN+rVV10", "starting_structure": "a calculated one from the Materials Cloud three-dimensional crystals database, as copied in the data set Massive Atomic Diversity"}, "ground_state": {"method": "r²SCAN+rVV10", "program": "dft", "energy_above_hull_meV_per_atom": 0, "magnetic_order": "none"}, "notes_on_the_results": {"notes": ["Of the 9.03 that the ions add to the mean permittivity, 2.60 comes from the vibration at 48 cm⁻¹ (kinetic energy 41% Br, 31% Hg and 28% Cs), 1.39 from that at 28 cm⁻¹ (59% Hg and 32% Br) and 1.10 from that at 37 cm⁻¹ (51% Cs, 27% Br and 23% Hg). The lowest vibration that adds 0.1 or more is at 23 cm⁻¹ (78% Br and 12% Hg), and adds 0.15. The polar vibrations' mean frequency, weighted by what each adds and taken over inverse squares, is 39 cm⁻¹.", "The lowest optical vibration's kinetic energy is 78% Br and 12% Hg, and the highest one's 65% Br and 35% Hg."]}, "run_times": {"this_property": ["r²SCAN+rVV10 finite-difference Γ-point phonons with their ground state (15 atoms, 36 k-points): 93 s on 16 vCPUs (AMD EPYC).", "r²SCAN DFPT permittivity and Born charges with their ground state (15 atoms, 36 k-points, further k-points of its own for the field's response): 31 s on 16 vCPUs (AMD EPYC).", "Together these used 33 vCPU-minutes."]}}